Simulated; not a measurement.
{"formula": "MgTiMoO6", "space_group": "P4_2nm", "property": "phonon spectrum", "method": {"name": "harmonic phonons by finite displacements in r²SCAN", "program": "Our DFT code for the forces and phonopy 4.13 for the interpolation, with our own scripts for the force constants and sums", "known_error": "In our tests of r²SCAN, 11 of 136 crystals with a measured structure had an imaginary mode, and in 7 crystals whose lowest mode was at 20i to 73i cm⁻¹, VASP's lay within 9 cm⁻¹ of it."}, "notes": ["The force constants are from frozen waves at 6 distinct wavevectors, on a superlattice that is at least 9 Å across.", "The LO–TO splitting is from Born charges and ε∞ found by perturbation theory in our DFT code with r²SCAN.", "The zone's boundary is listed only where a wave doubles the cell.", "The dispersion's lines are in the reciprocal axes of the conventional cell, and run from Γ up to the wave that doubles the primitive cell. A point with * is interpolated, which is least sure for the lowest branches, and can make a real mode imaginary. At ζ = 0 the longitudinal modes have their shift for that direction. On a superlattice under 10 Å across, a low mode with * can be off by half or more, as one was in our test of HfVGe.", "A negative frequency is an imaginary one.", "The remaining notes are on the crystal's structure and ground state.", "The gap in r²SCAN is typically 20 to 30% too narrow, by our tests."], "caution": "Some of these results are doubtful; see the notes after them.", "values": {"has_imaginary_modes": true, "most_imaginary_frequency_cm-1": -187, "most_imaginary_at": "Z", "highest_frequency_cm-1": 865, "optical_frequencies_at_gamma_cm-1": [-179, -179, 119, 119, 135, 166, 180, 180, 200, 200, 202, 202, 214, 261, 261, 288, 299, 299, 318, 318, 322, 357, 362, 362, 388, 391, 411, 411, 418, 418, 426, 426, 450, 459, 459, 467, 498, 498, 513, 530, 547, 547, 555, 564, 584, 584, 690, 695, 759, 836, 865], "frequencies_at_zone_boundary_cm-1": {"Z": [-187, -187, 48, 48, 89, 89, 152, 152, 160, 160, 173, 173, 215, 215, 256, 256, 267, 267, 281, 281, 308, 308, 327, 327, 355, 355, 410, 410, 414, 414, 426, 426, 440, 440, 447, 447, 455, 455, 498, 498, 516, 516, 542, 542, 557, 557, 585, 585, 680, 680, 766, 766, 861, 861], "M": [-172, -172, 19, 19, 118, 118, 152, 152, 175, 175, 230, 230, 239, 239, 272, 272, 287, 287, 302, 302, 304, 304, 334, 334, 344, 344, 361, 361, 365, 365, 399, 399, 399, 399, 434, 434, 459, 459, 479, 479, 488, 488, 493, 493, 572, 572, 603, 603, 697, 697, 772, 772, 825, 825], "A": [-169, -169, -21, -21, 138, 138, 166, 185, 186, 186, 221, 221, 239, 240, 260, 260, 265, 265, 278, 278, 303, 305, 309, 347, 347, 361, 361, 373, 378, 378, 399, 399, 407, 423, 442, 442, 459, 462, 466, 466, 484, 490, 500, 500, 569, 569, 600, 600, 693, 698, 771, 774, 825, 825], "R": [-145, -145, 63, 63, 158, 158, 169, 169, 186, 186, 200, 200, 234, 234, 252, 252, 259, 259, 280, 280, 311, 311, 328, 328, 347, 347, 371, 371, 402, 402, 413, 413, 415, 415, 446, 446, 459, 459, 486, 486, 507, 507, 534, 534, 551, 551, 640, 640, 683, 683, 792, 792, 833, 833], "X": [-144, -144, 116, 116, 157, 157, 172, 172, 180, 180, 193, 193, 233, 233, 247, 247, 263, 263, 287, 287, 299, 299, 319, 319, 367, 367, 369, 369, 395, 395, 414, 414, 421, 421, 436, 436, 443, 443, 500, 500, 509, 509, 532, 532, 553, 553, 638, 638, 684, 684, 788, 788, 838, 838]}, "dispersion_cm-1": {"(ζ, 0, 0)": {"ζ = 0": [-179, -175, 0, 0, 0, 119, 135, 166, 176, 180, 200, 200, 201, 202, 214, 257, 261, 288, 298, 299, 313, 318, 322, 354, 357, 362, 388, 391, 394, 411, 412, 418, 426, 426, 445, 450, 459, 461, 467, 498, 513, 528, 530, 547, 555, 564, 583, 584, 690, 695, 759, 811, 836, 865], "ζ = 1/4*": [-172, -123, 58, 105, 121, 132, 159, 167, 176, 180, 184, 190, 211, 218, 229, 251, 252, 275, 285, 296, 307, 310, 336, 337, 343, 372, 383, 383, 398, 408, 415, 420, 426, 427, 434, 439, 441, 449, 490, 490, 514, 520, 530, 539, 544, 562, 605, 617, 686, 703, 761, 812, 832, 852], "ζ = 1/2": [-144, -144, 116, 116, 157, 157, 172, 172, 180, 180, 193, 193, 233, 233, 247, 247, 263, 263, 287, 287, 299, 299, 319, 319, 367, 367, 369, 369, 395, 395, 414, 414, 421, 421, 436, 436, 443, 443, 500, 500, 509, 509, 532, 532, 553, 553, 638, 638, 684, 684, 788, 788, 838, 838]}, "(ζ, ζ, 0)": {"ζ = 0": [-179, -175, 0, 0, 0, 119, 135, 166, 176, 180, 200, 200, 201, 202, 214, 257, 261, 288, 298, 299, 313, 318, 322, 354, 357, 362, 388, 391, 394, 411, 412, 418, 426, 426, 445, 450, 459, 461, 467, 498, 513, 528, 530, 547, 555, 564, 583, 584, 690, 695, 759, 811, 836, 865], "ζ = 1/4*": [-160, -146, 72, 85, 133, 156, 159, 177, 179, 187, 193, 207, 224, 230, 240, 249, 272, 273, 283, 283, 286, 311, 319, 328, 365, 371, 373, 384, 390, 396, 399, 401, 419, 420, 431, 441, 451, 469, 472, 482, 498, 507, 519, 547, 553, 564, 591, 627, 671, 710, 763, 811, 830, 849], "ζ = 1/2": [-172, -172, 19, 19, 118, 118, 152, 152, 175, 175, 230, 230, 239, 239, 272, 272, 287, 287, 302, 302, 304, 304, 334, 334, 344, 344, 361, 361, 365, 365, 399, 399, 399, 399, 434, 434, 459, 459, 479, 479, 488, 488, 493, 493, 572, 572, 603, 603, 697, 697, 772, 772, 825, 825]}, "(0, 0, ζ)": {"ζ = 0": [-179, -179, 0, 0, 0, 119, 119, 135, 166, 180, 180, 201, 202, 202, 214, 261, 261, 288, 299, 299, 318, 318, 322, 350, 362, 362, 387, 388, 411, 411, 418, 418, 426, 426, 450, 459, 459, 467, 498, 498, 513, 518, 547, 547, 555, 562, 584, 584, 672, 690, 759, 771, 857, 865], "ζ = 1/4*": [-183, -183, 36, 36, 86, 105, 105, 139, 170, 170, 175, 179, 219, 219, 245, 253, 253, 265, 307, 307, 310, 315, 321, 321, 359, 359, 401, 406, 410, 410, 422, 422, 431, 433, 447, 457, 457, 461, 498, 498, 514, 517, 545, 545, 555, 561, 584, 584, 674, 687, 761, 770, 858, 864], "ζ = 1/2": [-187, -187, 48, 48, 89, 89, 152, 152, 160, 160, 173, 173, 215, 215, 256, 256, 267, 267, 281, 281, 308, 308, 327, 327, 355, 355, 410, 410, 414, 414, 426, 426, 440, 440, 447, 447, 455, 455, 498, 498, 516, 516, 542, 542, 557, 557, 585, 585, 680, 680, 766, 766, 861, 861]}}, "density_of_states": {"bin_width_cm-1": 50, "percent_of_modes": [0, 3, 4, 10, 8, 10, 8, 9, 13, 8, 7, 4, 3, 3, 1, 3, 4, 1], "percent_imaginary": 3.7}, "mean_frequency_cm-1": null, "zero_point_energy_meV_per_atom": null, "vibrational_entropy_J_per_K_mol_atoms": null, "isochoric_heat_capacity_J_per_K_mol_atoms": null}, "structure": {"cell": {"a": 4.651, "c": 8.913}, "sites": [["Mg", "2a", 0, 0, 0], ["Ti", "2a", 0, 0, 0.3303], ["Mo", "2a", 0, 0, 0.6665], ["O", "4c", 0.1876, 0.1876, 0.5017], ["O", "4c", 0.2017, 0.2017, 0.8175], ["O", "4c", 0.2065, 0.2065, 0.1747]], "relaxed_in": "r²SCAN", "starting_structure": "a calculated one from the Alexandria database"}, "ground_state": {"method": "r²SCAN", "program": "our DFT code", "energy_above_hull_meV_per_atom": 78, "magnetic_order": "none"}, "notes_on_the_results": {"notes": ["There are imaginary modes at 6 of the 6 wavevectors that were calculated. The lowest calculated mode is 187i cm⁻¹ at Z. It has 44% of its kinetic energy on Ti, 30% on Mo and 26% on O, and moves the atoms mostly perpendicular to c. Ti moves furthest. So the crystal would distort at 0 K, unless zero-point motion prevents it. Heat can make such a structure stable, which harmonic phonons can't show.", "The optical frequencies at Γ are without the shift of the longitudinal modes, which takes none above the highest.", "The sums over the modes don't count as values, since they need every mode to be real. With every imaginary mode, which is 3.7% of all, taken as a real one of the same size, the sums over the zone give a mean frequency of 386 cm⁻¹, a zero-point energy of 71.8 meV per atom, and at 298 K an entropy of 16.8 and a heat capacity of 18.5 J/(K·mol of atoms). The lowest gap in the spectrum runs from 571 to 583 cm⁻¹."]}, "run_times": {"this_property": ["Our DFT code, r²SCAN single point (18 atoms, 128 k-points): 41 s on 4 vCPUs (Intel Xeon).", "Our DFT code, r²SCAN single point, 73 runs: from 8 s (18 atoms, 128 k-points) to 68 s (36 atoms, 64 k-points) on 16 vCPUs, summing to 42 min.", "Our DFT code, r²SCAN DFPT permittivity and Born charges with their ground state (18 atoms, 72 k-points, further k-points of its own for the field's response): 20 s on 16 vCPUs (Intel Xeon).", "phonopy, phonon spectrum and thermal properties from given force constants (18 atoms): 3 s on 4 vCPUs (AMD EPYC).", "phonopy, phonon density of states from given force constants (18 atoms): 2 s on 4 vCPUs (AMD EPYC).", "phonopy, phonon dispersion from given force constants (18 atoms): 1 s on 4 vCPUs (AMD EPYC).", "Together these used 11 vCPU-hours."]}}